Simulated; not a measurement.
{"formula": "Y2RuPt", "space_group": "P4/mmm", "property": "Mössbauer parameters", "of": {"nucleus": "99Ru"}, "method": {"name": "r²SCAN", "program": "dft", "known_error": "In our tests its isomer shifts missed 11 measured ones by 0.06 mm/s on average, of a range of 1.9."}, "notes": ["The parameters are for atoms at rest. Velocities are for the γ ray of 89.4 keV. The coupling is eQVzz, for the excited level's tabulated quadrupole moment Q of +231 mb (Stone, IAEA, INDC(NDS)-0833, 2021).", "The isomer shift is against Ru metal, from the density at the nucleus by a straight line that is fitted to the measured shifts of 11 sites. Four of those are complex ions, which we calculated in salts of our own choice. We haven't compared this nucleus's calculated couplings with measured ones.", "Spin–orbit coupling is left out, which can move the gradients at and beside Pt. In our tests it moved some heavy elements' by next to nothing, and Bi's in Bi₂Se₃ by over half."], "caution": "The crystal's structure or ground state is in some doubt; see the notes after the results.", "structure": {"cell": {"a": 3.464, "c": 6.753}, "sites": [["Y", "2g", 0, 0, 0.2443], ["Ru", "1c", 0.5, 0.5, 0], ["Pt", "1d", 0.5, 0.5, 0.5]], "relaxed_in": "r²SCAN", "starting_structure": "a calculated one from the Alexandria database"}, "values": {"sites": {"Ru": {"isomer_shift_mm_per_s": -0.19, "quadrupole_coupling_mm_per_s": 0.19, "Vzz_1e21_V_per_m2": 2.45, "asymmetry": 0, "Vzz_axis": "along c"}}}, "ground_state": {"method": "r²SCAN", "program": "dft", "energy_above_hull_meV_per_atom": 0, "magnetic_order": "none"}, "notes_on_the_results": {"notes": ["By Löwdin's projections, Ru's d orbitals hold 7.54 electrons, and dxy + dx²−y² − (dxz + dyz)/2 − dz² is −0.03, with z along the axis of Vzz. These counts move charge from anions to cations, so they compare only between sites with like neighbours, and to about 0.03 electron. A positive imbalance makes Vzz more positive, but uneven p orbitals, which aren't counted, often outweigh it.", "The remaining notes are on the crystal's structure and ground state.", "Learned potentials relaxed some other structures of this formula and put them higher, and DFT didn't calculate them, so one may still be lower."]}, "run_times": {"this_property": ["r²SCAN single point with electric field gradients (4 atoms, 12,288 k-points): 17 s on 16 vCPUs (AMD EPYC).", "r²SCAN single point with electric field gradients (4 atoms, 4,800 k-points): 24 s on 4 vCPUs (AMD EPYC).", "r²SCAN single point (4 atoms, 2,560 k-points): 19 s on 4 vCPUs (AMD EPYC).", "Together these used 7.4 vCPU-minutes."]}}